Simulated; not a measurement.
{"formula": "Y2Pd5Cu5", "space_group": "Pmmm", "property": "electric field gradients and quadrupole couplings", "method": {"name": "r²SCAN", "program": "our DFT code", "known_error": "In our tests on 74 crystals, 83 quadrupole couplings of various elements lay typically 10% from the measured ones, and within 25% four times in five, though small ones can be far off."}, "notes": ["The gradients are for atoms at rest. Vzz is the tensor's principal value of largest size. A coupling is the size of eQVzz/h, for the isotope's tabulated quadrupole moment Q (Stone, IAEA, INDC(NDS)-0833, 2021). A site's number counts its element's sites in the structure's order."], "caution": "Some of these results are doubtful; see the notes after them.", "structure": {"cell": {"a": 4.043, "b": 5.382, "c": 8.905}, "sites": [["Y", "1a", 0, 0, 0], ["Y", "1g", 0, 0.5, 0.5], ["Pd", "1d", 0.5, 0, 0.5], ["Pd", "4v", 0.5, 0.2495, 0.2399], ["Cu", "1f", 0.5, 0.5, 0], ["Cu", "2q", 0, 0, 0.3314], ["Cu", "2r", 0, 0.5, 0.1527]], "relaxed_in": "r²SCAN", "starting_structure": "a guess, made by putting other elements into another crystal's structure, and relaxing or resizing it with learned potentials"}, "values": {"sites": {"Y1": {"Vzz_1e21_V_per_m2": 4.35, "asymmetry": 0.66}, "Y2": {"Vzz_1e21_V_per_m2": 4.8, "asymmetry": 0.05}, "Pd1": {"Vzz_1e21_V_per_m2": -9.9, "asymmetry": 0.4, "isotope": "105Pd", "quadrupole_coupling_size_MHz": 158, "highest_NQR_line_MHz": 46.0}, "Pd2": {"Vzz_1e21_V_per_m2": -11.1, "asymmetry": 0.35, "isotope": "105Pd", "quadrupole_coupling_size_MHz": 177, "highest_NQR_line_MHz": 51.9}, "Cu1": {"Vzz_1e21_V_per_m2": -5.15, "asymmetry": 0.06, "Vzz_axis": "along c", "isotope": "63Cu", "quadrupole_coupling_size_MHz": 27.4, "highest_NQR_line_MHz": 13.7}, "Cu2": {"Vzz_1e21_V_per_m2": -4.94, "asymmetry": 0.03, "Vzz_axis": "along a", "isotope": "63Cu", "quadrupole_coupling_size_MHz": 26.3, "highest_NQR_line_MHz": 13.1}, "Cu3": {"Vzz_1e21_V_per_m2": -5.01, "asymmetry": 0.1, "Vzz_axis": "along a", "isotope": "63Cu", "quadrupole_coupling_size_MHz": 26.7, "highest_NQR_line_MHz": 13.4}}}, "ground_state": {"method": "r²SCAN", "program": "our DFT code", "energy_above_hull_meV_per_atom": 84, "magnetic_order": "none"}, "notes_on_the_results": {"notes": ["By Löwdin's projections, Cu1's d orbitals hold 9.76 electrons, and dxy + dx²−y² − (dxz + dyz)/2 − dz² is +0.02, with z along the axis of Vzz; Cu2's d orbitals hold 9.74 electrons, and dxy + dx²−y² − (dxz + dyz)/2 − dz² is +0.02, with z along the axis of Vzz; Cu3's d orbitals hold 9.75 electrons, and dxy + dx²−y² − (dxz + dyz)/2 − dz² is +0.02, with z along the axis of Vzz. These counts move charge from anions to cations, so they compare only between sites with like neighbours, and to about 0.03 electron. A positive imbalance makes Vzz more positive, but uneven p orbitals, which aren't counted, often outweigh it.", "The gradient at Pd1 and Pd2 is what is left of large parts that cancel. In our repeats of gradients over 0.3 × 10²¹ V/m² that passed our other checks, our DFT code's and VASP's sizes differed by over a quarter at 3 of 36 sites of Pd and 12 of 55 of Pt.", "At Y1, Y2, Pd1 and Pd2, a coarser mesh of k-points may change the gradient by up to a quarter, or by 0.04 × 10²¹ V/m² where it is small.", "The remaining notes are on the crystal's structure and ground state.", "Another structure of this formula, one from Alexandria in space group Pmmm too but with its atoms arranged differently, lies 46 meV per atom below the crystal."]}, "run_times": {"this_property": ["Our DFT code, r²SCAN single point with electric field gradients (12 atoms, 960 k-points): 25 s on 16 vCPUs (AMD EPYC).", "Our DFT code, r²SCAN single point with electric field gradients (12 atoms, 432 k-points): 30 s on 4 vCPUs (AMD EPYC).", "Our DFT code, r²SCAN single point (12 atoms, 432 k-points): 41 s on 4 vCPUs (AMD EPYC).", "Together these used 11 vCPU-minutes."]}}